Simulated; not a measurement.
{"formula": "CuTa2O6", "space_group": "Pmmm", "property": "electronic permittivity and Born charges", "method": {"name": "HSE06 perturbation theory, with the ions held, on the structure from r²SCAN, in its magnetic order", "program": "dft", "known_error": "In our tests of HSE06 on 15 magnetic insulators, beside four in which it gave no value or didn't finish, the electronic permittivity was typically 6% from the measured one, and no crystal's mean error was much over 10%, except in two compounds of Eu, whose values were 20 and 51% too high."}, "notes": ["The indices and the reflectance, at normal incidence, hold well below the gap and above the vibrations, and the polarisability is by Clausius and Mossotti's relation. A single permittivity is a mean over directions, and the single index and the reflectance follow from the mean electronic permittivity. The principal indices are listed lowest first, and the birefringence is their spread.", "Tensors have x along a and y in the plane of a and b, and a Born tensor is that of the atom at its site's listed position, with a row for each direction of the field. An element's sites are numbered in the structure's order.", "The structure's stability wasn't tested in HSE06.", "The values leave out spin–orbit coupling.", "The remaining notes are on the crystal's structure and ground state.", "r²SCAN can choose the wrong magnetic order, or give one to a crystal that really has none."], "caution": "Some of these results are doubtful; see the notes after them.", "values": {"electronic_permittivity": 4.9, "refractive_index": 2.21, "principal_refractive_indices": [2.128, 2.246, 2.265], "birefringence": 0.136, "reflectance_below_the_gap": 0.143, "electronic_polarisability_Å3_per_formula_unit": 14.3, "electronic_permittivity_tensor": [[5.05, 0, 0], [0, 5.13, 0], [0, 0, 4.53]], "born_charges_e": [{"site": "Cu1", "mean": 2.13, "tensor": [[1.6, 0, 0], [0, 2.4, 0], [0, 0, 2.39]]}, {"site": "Cu2", "mean": 1.96, "tensor": [[2.33, 0, 0], [0, 1.42, 0], [0, 0, 2.13]]}, {"site": "Cu3", "mean": 2.24, "tensor": [[2.68, 0, 0], [0, 2.61, 0], [0, 0, 1.43]]}, {"site": "Cu4", "mean": 1.88, "tensor": [[2.09, 0, 0], [0, 2.53, 0], [0, 0, 1.03]]}, {"site": "Ta", "mean": 7.68, "tensor": [[7.94, 0.9, 0.24], [-0.48, 8.05, 0.45], [-0.95, -0.65, 7.03]]}, {"site": "O1", "mean": -2.98, "tensor": [[-5.3, 0, 0], [0, -1.84, -0.6], [0, -0.31, -1.79]]}, {"site": "O2", "mean": -2.89, "tensor": [[-6.0, 0, 0], [0, -1.3, -0.06], [0, 0.11, -1.38]]}, {"site": "O3", "mean": -2.86, "tensor": [[-1.87, 0, 0.32], [0, -4.99, 0], [0.57, 0, -1.72]]}, {"site": "O4", "mean": -3.03, "tensor": [[-1.32, 0, 0.07], [0, -6.52, 0], [0.21, 0, -1.23]]}, {"site": "O5", "mean": -2.68, "tensor": [[-1.7, -0.55, 0], [-0.35, -1.89, 0], [0, 0, -4.45]]}, {"site": "O6", "mean": -2.97, "tensor": [[-1.87, -0.81, 0], [-0.58, -1.79, 0], [0, 0, -5.24]]}]}, "structure": {"cell": {"a": 7.483, "b": 7.516, "c": 7.552}, "sites": [["Cu", "1a", 0, 0, 0], ["Cu", "1b", 0.5, 0, 0], ["Cu", "1c", 0, 0, 0.5], ["Cu", "1f", 0.5, 0.5, 0], ["Ta", "8A", 0.2522, 0.255, 0.2535], ["O", "4u", 0, 0.1876, 0.1817], ["O", "4v", 0.5, 0.2874, 0.3104], ["O", "4w", 0.3118, 0, 0.1828], ["O", "4x", 0.1948, 0.5, 0.2932], ["O", "4y", 0.3131, 0.3164, 0], ["O", "4z", 0.1873, 0.1811, 0.5]], "relaxed_in": "r²SCAN", "starting_structure": "a calculated one from the Open Quantum Materials Database"}, "ground_state": {"method": "r²SCAN", "program": "dft", "energy_above_hull_meV_per_atom": 2, "magnetic_order": "ferrimagnetic", "kind_of_order_is_decided_in_this_method": false}, "notes_on_the_results": {"notes": ["Where the gap without exact exchange is narrow or closed, as it is here, HSE06's electronic permittivity can be far off.", "The remaining notes are on the crystal's structure and ground state.", "The magnetic order is undecided, since the lowest states are too close to rank with confidence. Its opposed Cu moments are equal, as in an antiferromagnet, and it counts as ferrimagnetic only because no symmetry relates their sites.", "Without a U, the gap in r²SCAN of a compound with moments on an open d shell can be several times too narrow."]}, "run_times": {"this_property": ["HSE06 single point (36 atoms, 3×3×3 k-mesh, spin-polarised): 82 s on 16 vCPUs (AMD EPYC).", "HSE06 DFPT permittivity and Born charges with their ground state (36 atoms, 3×3×3 k-mesh, further k-points of its own for the field's response, spin-polarised): 13 min on 32 vCPUs (AMD EPYC).", "Together these used 7.4 vCPU-hours."]}}